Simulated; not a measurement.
{"formula": "Mg2SnF6", "space_group": "P-31m", "property": "Mössbauer parameters", "of": {"nucleus": "119Sn"}, "method": {"name": "r²SCAN", "program": "dft", "known_error": "In our tests its isomer shifts missed 27 measured ones by 0.12 mm/s on average, and its splittings were typically a quarter off, and too large for tin(II)."}, "notes": ["The parameters are for atoms at rest. Velocities are for the γ ray of 23.87 keV. The splitting has the sign of eQVzz, for the excited level's tabulated quadrupole moment Q of −132 mb (Stone, IAEA, INDC(NDS)-0833, 2021).", "The isomer shift is against CaSnO₃ or SnO₂, from the density at the nucleus by a straight line that is fitted to the measured shifts of 27 sites. How well it ranks similar crystals hasn't been tested.", "Spin–orbit coupling is left out, which can move the gradients at and beside Sn. In our tests it moved some heavy elements' by next to nothing, and Bi's in Bi₂Se₃ by over half.", "The remaining notes are on the crystal's structure and ground state.", "The gap of a halide in r²SCAN is typically 25 to 35% too narrow, by our tests."], "values": {"sites": {"Sn": {"isomer_shift_mm_per_s": 4.66, "quadrupole_splitting_mm_per_s": 0.17, "Vzz_1e21_V_per_m2": -2.05, "asymmetry": 0, "Vzz_axis": "along c"}}}, "structure": {"cell": {"a": 5.255, "c": 5.095}, "sites": [["Mg", "2c", "1/3", "2/3", 0], ["Sn", "1b", 0, 0, 0.5], ["F", "6k", 0.3669, 0, 0.2109]], "relaxed_in": "r²SCAN", "starting_structure": "a calculated one from the Alexandria database"}, "ground_state": {"method": "r²SCAN", "program": "dft", "energy_above_hull_meV_per_atom": 64, "magnetic_order": "none"}, "notes_on_the_results": {"notes": ["By Löwdin's projections, Sn's valence shell holds 1.95 s and 0.85 p electrons, of which the p orbital along the axis of Vzz holds 0.30 electrons, and the two across it 0.27 each on average. These counts move charge from anions to cations, so they compare only between sites with like neighbours, and to about 0.03 electron. In our tests an imbalance of under 0.2 electron followed the gradient poorly. In a few test crystals an s electron was worth about +3.6 mm/s of shift, and a p electron −0.4."]}, "run_times": {"this_property": ["r²SCAN single point with electric field gradients (9 atoms, 392 k-points): 7 s on 4 vCPUs (AMD EPYC).", "r²SCAN single point (9 atoms, 392 k-points): 6 s on 4 vCPUs (AMD EPYC).", "Together these used 52 vCPU-seconds."]}}